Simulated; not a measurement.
{"formula": "CuHg(SeO3)2", "space_group": "P2_1/c", "property": "the gap and the moments in a hybrid functional", "method": {"name": "a hybrid functional, starting from the crystal as relaxed in r²SCAN", "program": "dft", "settings": {"hybrid": "PBE0"}, "run_in": "PBE0", "as_run": ["The DFT code calculated the crystal as relaxed in r²SCAN, with no atom moved and in its magnetic order, in PBE0, which has 25% exact exchange at every range, with the rest of exchange and correlation from PBE."], "in_general": "Bands and any moments are made self-consistent in the hybrid from the ground state's magnetic order, with atoms held and without spin–orbit coupling. The less a crystal screens, the more exact exchange it needs. In our tests against 125 nonmagnetic solids' measured gaps, HSE06 was mostly nearer where PBE0 gave under 5 eV, which averaged 0.5 too wide. PBE0 was nearer above. Beyond 6.5 eV both fell short. The DFT code gives the levels and the moments, and our own scripts find the band edges among them."}, "notes": ["The DFT code calculated the crystal as relaxed in r²SCAN, with no atom moved and in its magnetic order, in PBE0, which has 25% exact exchange at every range, with the rest of exchange and correlation from PBE."], "structure": {"cell": {"a": 7.568, "b": 10.494, "c": 7.494, "beta": 94.72}, "sites": [["Cu", "4e", 0.1837, 0.0845, 0.4796], ["Hg", "4e", 0.2402, 0.0576, 0.0111], ["Se", "4e", 0.0673, 0.7188, 0.7452], ["Se", "4e", 0.4487, 0.6051, 0.1876], ["O", "4e", 0.0376, 0.6215, 0.922], ["O", "4e", 0.0458, 0.6132, 0.5692], ["O", "4e", 0.1356, 0.2087, 0.285], ["O", "4e", 0.2895, 0.0111, 0.7033], ["O", "4e", 0.367, 0.014, 0.3427], ["O", "4e", 0.4916, 0.6358, 0.4102]], "relaxed_in": "r²SCAN", "starting_structure": "a measured one from the Crystallography Open Database"}, "values": {"band_gap_by_PBE0_in_eV": 4.64}, "notes_on_the_results": {"notes": ["Band gap (PBE0): 4.64 eV, direct. That is in the zone of the magnetic cell, which is twice as large as the crystal's primitive cell and folds its bands. r²SCAN's own gap is 1.72 eV, and direct.", "Moments in PBE0: Cu 0.76 (0.68 before) μB, with a net moment of 0.00 μB per formula unit."]}, "run_times": {"this_calculation": ["PBE0 single point with band energies (80 atoms, 4 k-points, bands at 2 k-points, spin-polarised): 4.5 min on 32 vCPUs (Intel Xeon)."]}}